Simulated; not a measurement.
{"formula": "GdH3", "space_group": "P-3c1", "property": "relaxed structure and formation energy", "method": {"name": "r²SCAN", "program": "dft", "known_error": "On compounds other than oxides and halides in our tests, it missed measured formation enthalpies by 0.06 eV per atom and volumes by 1.6% on average. Its competing phases and elements may have used any of our builds. Put on one zero, their energies agreed within 0.13 meV per atom in nine of ten, but about one magnetic run in fifty ended in another state."}, "notes": ["The hull is built from a list of measured and predicted phases of these elements, in the same method. Most of those were relaxed by a learned potential and then loosely by DFT, which in a few left the potential's cell as it was.", "The formation energy leaves out zero-point energy, which matters with so much hydrogen.", "A label such as H1 counts that element's sites, in the structure's order.", "The formation energy is relative to ferromagnetic hcp Gd and H₂ molecules.", "r²SCAN can choose the wrong magnetic order, or give one to a crystal that really has none."], "caution": "Some of these results are doubtful; see the notes after them.", "structure": {"cell": {"a": 6.432, "c": 6.694}, "sites": [["Gd", "6f", 0.3366, 0, 0.25], ["H", "2a", 0, 0, 0.25], ["H", "4d", "1/3", "2/3", 0.1893], ["H", "12g", 0.0278, 0.3498, 0.908]], "relaxed_in": "r²SCAN", "before_relaxation": {"source": "a measured one from the Crystallography Open Database", "space_group": "P-3c1", "cell": {"a": 6.466, "c": 6.717}, "sites": [["Gd", "6f", 0.3333, 0, 0.25], ["H", "2a", 0, 0, 0.25], ["H", "4d", "1/3", "2/3", 0.167], ["H", "12g", 0.028, 0.356, 0.904]]}}, "values": {"formation_energy_eV_per_atom": -0.674, "energy_above_hull_meV_per_atom": 0, "cohesive_energy_eV_per_atom": 3.43, "band_gap_eV": 0.3, "gap_is_direct": true, "least_direct_gap_eV": 0.3, "density_g_per_cm3": 6.66, "volume_Å3_per_atom": 9.99, "magnetic_order": "antiferromagnetic", "kind_of_order_is_decided_in_this_method": false, "net_moment_μB_per_formula_unit": 0.0, "dimensions_of_bonding": 3, "is_polar": false, "nearest_neighbours_Å": {"H–H": 2.14, "Gd–H": 2.17}, "neighbours": {"Gd": "11 H at 2.17 to 2.53 Å and 6 Gd (4 at 3.70 and 2 at 3.75 Å)", "H1": "3 Gd at 2.17 Å", "H2": "3 Gd at 2.17 Å", "H3": "1 H at 2.14 Å and 4 Gd (2 at 2.29, 1 at 2.36 and 1 at 2.53 Å)"}, "lowest_mixture_of_other_formulas": [{"formula": "Gd4H11", "space_group": "I4/mmm", "share_of_atoms": 0.938, "formation_energy_eV_per_atom": -0.657, "structure_is_by_analogy": true}, {"formula": "H2", "share_of_atoms": 0.062}], "energy_above_that_mixture_meV_per_atom": -58}, "measured": ["Measured at an unlisted temperature: a = 6.466 Å and c = 6.717 Å (Ellner et al., Journal of Alloys and Compounds 309, 127, 2000; COD 1520968). The relaxed volume is 1.4% smaller. In the measured cell, the relaxed fractional coordinates put every atom but H within 0.03 Å of its measured place, and every H within 0.15 Å. A measured place of H is often rough, above all where it was found with X-rays, which hardly see H and put it too near the atom that it is bonded to.", "The measured optical gap is 2.55 eV, at an unstated temperature, by optical transmission, on a film, taken here to be of the form with space group P-3c1 (Lee and Lin, Journal of Applied Physics, 2000).", "The measured magnetic order is antiferromagnetic (quoted by Tereshina et al., Scientific Reports, 2016).", "A real order can be non-collinear, or repeat over a longer distance than any of the few arrangements that are calculated.", "Measured: density 6.57 g/cm³.", "Measured: volume 10.13 Å³/atom (diffraction)."], "notes_on_the_results": {"notes": ["DFT reaches this structure both by itself and after a learned potential has taken the relaxation's first steps. Its relaxation looked for no distortion of lower symmetry, except any that an order of spins or orbitals brings. A separate calculation of its harmonic phonons, in the same method, gave an imaginary mode. That may mean that the crystal would distort at 0 K, but in a metal or a magnet it can also be only an error of that calculation. These values are for the structure as given.", "Through its 11 H, Gd shares faces with 6 Gd, and edges with 6 Gd.", "Another structure of this formula, one built by analogy with a form of YH₃, in space group P6_3cm, is level with the crystal, and has nearly the same volume.", "The relaxed crystal is itself among the listed phases, one from the Materials Project, and the Materials Project or the COD lists a sample in its space group.", "The magnetic order is undecided, since the lowest states are too close to rank with confidence.", "The band gap is direct, at Γ.", "In r²SCAN, a gap as narrow as this crystal's is often half the real one, or less."]}, "run_times": {"relaxation_and_ground_state": ["r²SCAN single point, 2 runs (24 atoms, 48 k-points, spin-polarised): 15 to 16 s each on 4 vCPUs (AMD EPYC).", "r²SCAN single point, 19 runs (spin-polarised): from 7 s (24 atoms, 6×6×6 k-mesh, light settings) to 53 s (24 atoms, 486 k-points) on 16 vCPUs (AMD EPYC), summing to 5.5 min.", "r²SCAN relaxation, 3 runs (24 atoms, spin-polarised): from 9 s (180 k-points, 2 steps) to 11 s (5×5×5 k-mesh, 5 steps) on 16 vCPUs (AMD EPYC), summing to 30 s.", "r²SCAN single point with band energies, 2 runs (24 atoms, 180 k-points, spin-polarised): 13 s (bands at 3 k-points) and 20 s (bands at 74 k-points) on 16 vCPUs (AMD EPYC).", "Together these used 1.8 vCPU-hours."]}}